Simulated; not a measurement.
{"title": "Selective deposition: binding and first reactions of Mo(PhEt)₂ [bis(ethylbenzene)molybdenum] on chlorinated monoclinic HfO₂(-111), with 2.3 terminal Cl and 6.9 bridging Cl per nm²", "notation": "A star marks what is bound to the surface. PhEt is ethylbenzene.", "series": [{"series": "Selective deposition: Mo(PhEt)₂ [bis(ethylbenzene)molybdenum] on each surface", "what_changes": "the surface"}, {"series": "Selective deposition: each precursor on chlorinated monoclinic HfO₂(-111), with 2.3 terminal Cl and 6.9 bridging Cl per nm²", "what_changes": "the precursor"}], "method": {"slab": "The slab was cut from the bulk crystal, with 3 trilayers, of which the lowest is held. Some of the top layer's O were each exchanged for two Cl, at places that were sought with the learned potential PET-MAD and ranked in r²SCAN+rVV10. Its back has the same ending, which is held too. For this record DFT relaxed all but the 42 held atoms of the slab's 120 (Hf₃₆O₆₀Cl₂₄), in a periodic cell of 11.87 by 12.09 Å at 114° (1.31 nm²) that is 35 Å high.", "dft": "Plane-wave PAW DFT, with a cutoff of 540 eV (around which the plane waves fade out), the Γ point alone, Gaussian smearing of 0.01 eV and a dipole correction. Each gas is one molecule in a box, at the same cutoff. Structures were converged on r²SCAN+rVV10's own forces, to 0.03 eV/Å unless a doubt says otherwise, by our optimiser, in which a learned potential only chooses the next point. Each energy is then a single point with a search for lower electronic states, magnetic ones included. The values in HSE06-D3(BJ), optB88-vdW and rev-vdW-DF2 are such single points on r²SCAN+rVV10's structures, and not those methods' own minima or saddles. ωB97M-V was run only where r²SCAN+rVV10 gives the slab a gap of over 1.2 eV in all the states concerned.", "search_for_poses": "Poses of the whole molecule were proposed by the learned potential PET-MAD-S 1.6.0 and another learned potential, from 240 starts and by brief heating. DFT relaxed 7 of the lowest. The bound state is the lowest that stayed whole, of those and of the reactions' own starts, and a lower one may exist.", "search_for_reactions": "The sorts of reaction were chosen by rule, from the molecule's groups and the face's sites. Each was searched with the potential PET-MAD (PET-MAD-S 1.6, learned from r²SCAN without spin), with D3(BJ) added, from many docked starts at a few sites of each kind and from the lowest poses, by climbing from half-made bonds and by driving them. A second search with a learned potential proposed further paths. DFT followed the likeliest paths of the likeliest sorts, going by their tops and by how firmly their products are held. A product is its own path's, and a lower one may lie at another site. A saddle has a negative curvature in DFT, and was followed down on both sides. No barrier was searched for between the gas, the bound state and a path's own start. A lower path, or another reaction altogether, may exist.", "warnings": "The optimiser's points go through the program's interface for dynamics, which can warn of a trajectory's energy whenever the search jumps to an unrelated structure. A real change of electronic state at a given structure shows against its single point, and is then listed as a doubt.", "states": "All of these are r²SCAN+rVV10's, unless a key names another method. An atom's number is its place in the cell, and a bonded neighbour is any atom within about 1.3 times the sum of the covalent radii, which at a saddle can be a mere contact. Energies count from the surface before the step, with any arriving gas far away. An imaginary wavenumber is from DFT's curvature along a direction that the optimiser's model gave, so its size is a lower limit. Atoms' moments are Hirshfeld's. A slab's gap and edges are those of the whole thin slab at its k-points, surface states and underside included, so they aren't the material's own. Where a molecule has no bound empty level, its LUMO is a state of its box. The dipole is the whole cell's, and is positive where its positive end is on top. Lists of vibrations hold the other atoms still, and so can give a smaller imaginary one. Positions are those of the molecule and the atoms that hold it, with the vacuum along +z."}, "known_errors": ["This method's transition states missed our check against measurements: r²SCAN+rVV10 put 18 of 19, mostly of small molecules on silicon and metals, lower against the gas than experiments do, and was off by 0.38 eV on average (76% of their mean size, or 3.7 decades in a rate at 250 °C), and rev-vdW-DF2 by 0.30 eV (59%). A second check judged r²SCAN+rVV10's mean errors by pass marks that we fixed beforehand. Its measurements are mostly of small molecules, and its desorptions mostly of weakly bound ones, near 200 K. The 55 free-energy barriers to desorption from metals were 22% off, mostly too high, which passes, but is no better than guessing one value for all (rev-vdW-DF2 was 30% off, mostly too low, and misses). Without Au and Ag r²SCAN+rVV10's error is 32%, which would miss. The 31 on bare oxides and graphite were 18% off, which passes (rev-vdW-DF2 was 29% off, and misses). The 20 prefactors of desorption were 1.5 decades off, mostly too high, which only just passes, but is no better than guessing one value for all. The 16 free-energy barriers to a first reaction on metals were 26% off, mostly too low, which misses (rev-vdW-DF2 was 26% off, mostly too low, and misses). The 14 free-energy barriers to a layer's decomposition on metals were 51% off, mostly too high, which misses, and is no better than guessing one value for all (rev-vdW-DF2 was 50% off, and misses). The worst was four times too high, in a perfect layer that left its fragments no free site, and 3 more layers gave no value. The 10 chances that a precursor reacts at a collision were 4.2 decades off, too high in 8, which misses, and is no better than guessing one value for all (rev-vdW-DF2 was 4.0 decades off, too high in 8, and misses). About half of those references are our estimates from the dose that saturates a face, whereas the calculation is for its best site. The 12 chances that H₂ or CH₄ reacts at a collision with a metal were 1.6 decades off, too high in 12, which passes (rev-vdW-DF2 was 1.0 decades off, too high in 10, and passes). The 43 full layers' densities were 27% off, which misses. On metals the outcome was right for 42 of 43 molecules that react on heating, and 18 of 27 that leave whole, which misses. Another 5 of its slowest cases hadn't ended. No rate was checked for a precursor of Mo, Ru or Hf, on a native oxide, or for any precursor on a layer.", "In r²SCAN+rVV10, 39 bound states moved by 0.02 eV on average (1% of the binding), and by 0.2 eV at most. The tops of 34 fastest reactions moved by 0.11 eV (11% of the barrier): four were lower by 0.1 to 0.5 eV, and three were higher, the worst by 0.8 and 1.2 eV. Once a slower reaction's top fell by 0.5 eV, which made it the fastest. Both searches share their potentials and their rules for sites, so they can miss the same path.", "Outside the rates, energies are electronic ones, extrapolated to no smearing, with no zero-point, thermal or entropy terms and no spin–orbit coupling. They hold for this slab and coverage, and the slab's size wasn't varied for this case.", "The face is one ideal slab, without steps, defects or impurities other than any that its description names, and it carries one such molecule in each cell.", "These are calculated steps on ideal slabs, and no forecast of whether or where a film grows, even where the methods agree. A rule that we built on such steps called 22 of 50 published cases of selective deposition rightly (44%), where always saying “no selectivity” gets 25."], "doubts": ["Its Cl are crowded, as close as about 3 Å, so taking one off also releases strain."], "binding": {"value": {"quantity": "adsorption energy, which is negative where it binds. With its sign turned it's the barrier to desorption, if none lies in the way of adsorption", "eV": {"r²SCAN+rVV10": -0.95, "HSE06-D3(BJ)": -0.95, "optB88-vdW": -1.23, "rev-vdW-DF2": -0.91}, "agreement": "The slab's 4 methods with dispersion agree on the sign, and span 0.32 eV, or 34% of r²SCAN+rVV10's value."}, "relaxed_poses_above_the_lowest_in_r²SCAN+rVV10_eV": "0.00, 0.01, 0.03, 1.82, 1.92 (it reacted), 2.13 (it reacted), 2.15 (it reacted). These are the relaxations' own energies, before any search for a lower magnetic state.", "held_by": "no bond or hydrogen bond, going by distances", "shortest_distances_Å": {"its H to the face's Cl": 2.76}, "states": {"the surface alone": {"bonded_neighbours_Å": {"Cl112": "Hf108 2.56, Hf90 2.56", "Cl118": "Hf100 2.42"}, "bader_charges_e": {"Cl112": -0.66, "Cl118": -0.67}, "gap_eV": {"r²SCAN+rVV10": 3.65, "HSE06-D3(BJ)": 4.64}, "band_edges_from_the_vacuum_eV": {"r²SCAN+rVV10": {"highest_filled": -7.85, "lowest_empty": -4.2}, "HSE06-D3(BJ)": {"highest_filled": -8.45, "lowest_empty": -3.81}}, "dipole_e_Å": -0.02}, "the free molecule": {"bonded_neighbours_Å": {"Mo121": "12 C at 2.27 to 2.28", "H133": "C123 1.09", "H153": "C143 1.09"}, "bader_charges_e": {"Mo121": 1.01, "H133": -0.02, "H153": 0.02}, "homo_lumo_gap_eV": {"r²SCAN+rVV10": 1.87, "HSE06-D3(BJ)": 2.75}}, "the bound molecule": {"bonded_neighbours_Å": {"Cl112": "Hf90 2.57, Hf108 2.57", "Cl118": "Hf100 2.45", "Mo121": "12 C at 2.27 to 2.30", "H133": "C123 1.09", "H153": "C143 1.08"}, "bader_charges_e": {"Cl112": -0.68, "Cl118": -0.69, "Mo121": 1.12, "H133": 0.01, "H153": 0.06, "sum over the atoms from the gas": 0.35}, "moments_muB": {"cell": 0.0, "Mo121": -0.33}, "gap_eV": {"r²SCAN+rVV10": 0.02, "HSE06-D3(BJ)": 0.04}, "dipole_e_Å": 0.89}}, "vibrations": {"method": "r²SCAN+rVV10, harmonic, with imaginary wavenumbers written as negative", "moving_atoms": "C16H20Mo", "zero_point_energy_less_the_reactants_eV": 0.04, "wavenumbers_per_cm": [3193, 3185, 3179, 3177, 3167, 3166, 3161, 3151, 3150, 3148, 3099, 3097, 3095, 3089, 3071, 3053, 3022, 3017, 3015, 3012, 1539, 1526, 1501, 1497, 1491, 1487, 1484, 1480, 1477, 1472, 1464, 1462, 1428, 1426, 1413, 1396, 1394, 1392, 1338, 1332, 1328, 1325, 1265, 1258, 1213, 1210, 1162, 1154, 1150, 1143, 1094, 1088, 1072, 1068, 1026, 1023, 1022, 1016, 1001, 999, 970, 969, 936, 923, 911, 890, 870, 864, 856, 845, 813, 801, 793, 788, 770, 763, 675, 672, 639, 616, 587, 570, 495, 473, 455, 438, 433, 393, 380, 369, 352, 347, 328, 321, 243, 236, 231, 216, 165, 131, 115, 110, 98, 70, 54, 52, 46, 36, 22, 17, 10]}, "positions_Å": "Hf90 1.55 1.68 14.40; Hf100 4.50 3.36 14.98; Hf108 -1.37 3.44 15.13; Cl112 0.32 2.17 16.60; Cl118 3.72 3.66 17.29; Mo121 2.39 -0.18 21.04; C122 5.59 3.28 20.41; C123 4.19 2.77 20.76; C124 4.15 1.28 20.86; C125 4.09 0.48 19.68; C126 4.11 -0.94 19.76; C127 4.19 -1.57 21.03; C128 4.25 -0.79 22.21; C129 4.23 0.62 22.12; H130 5.60 4.37 20.32; H131 6.32 2.98 21.17; H132 5.92 2.87 19.45; H133 3.49 3.10 19.99; H134 3.86 3.21 21.70; H135 4.00 0.97 18.72; H136 4.03 -1.54 18.87; H137 4.18 -2.65 21.09; H138 4.29 -1.27 23.18; H139 4.25 1.22 23.02; C140 -0.96 3.00 19.95; C141 0.47 2.60 20.28; C142 0.56 1.16 20.72; C143 0.53 0.12 19.75; C144 0.58 -1.24 20.13; C145 0.66 -1.58 21.50; C146 0.68 -0.56 22.49; C147 0.63 0.80 22.09; H148 -1.01 4.03 19.58; H149 -1.38 2.34 19.18; H150 -1.61 2.92 20.82; H151 0.88 3.24 21.07; H152 1.11 2.74 19.40; H153 0.48 0.39 18.70; H154 0.60 -2.01 19.37; H155 0.72 -2.62 21.80; H156 0.75 -0.82 23.54; H157 0.67 1.58 22.85"}, "notes_on_the_binding": ["HSE06-D3(BJ)'s values are less sure, since the program warned of the bound molecule (gap may close)."], "reactions": [{"sort": "loss of its PhEt to the gas", "equation": "Mo(PhEt)₂ → Mo(PhEt)* + PhEt", "reacting_bonds": {"where_the_path's_search_began": "at a Cl atom bonded to two Hf", "bonds_to_form": ["Mo121–Cl115"], "bonds_to_break": ["Mo121–C142", "Mo121–C143", "Mo121–C144", "Mo121–C145", "Mo121–C146", "Mo121–C147"]}, "outcome": "One saddle was found on the path. DFT relaxed another start at this site to a minimum with the by-product still adsorbed, and that gives the products on the surface. No way to it was joined. The by-product was then taken away and the rest relaxed by DFT, with no saddle for its leaving searched for.", "doubts": ["Some of these results are doubtful; see the notes after them."], "values": [{"quantity": "barrier, from the bound molecule to the highest saddle", "eV": {"r²SCAN+rVV10": 1.67, "HSE06-D3(BJ)": 1.53, "optB88-vdW": 1.57, "rev-vdW-DF2": 1.77}, "agreement": "The slab's 4 methods with dispersion span 0.24 eV, or 14% of r²SCAN+rVV10's value."}, {"quantity": "energy of the highest saddle, from the reactants apart", "eV": {"r²SCAN+rVV10": 0.72, "HSE06-D3(BJ)": 0.58, "optB88-vdW": 0.34, "rev-vdW-DF2": 0.86}, "agreement": "The slab's 4 methods with dispersion agree on the sign, and span 0.52 eV, or 72% of r²SCAN+rVV10's value."}, {"quantity": "reaction energy with all the products on the surface, from the reactants apart", "eV": {"r²SCAN+rVV10": -0.13, "HSE06-D3(BJ)": -0.37, "optB88-vdW": -0.49, "rev-vdW-DF2": -0.11}, "agreement": "The slab's 4 methods with dispersion agree on the sign, and span 0.38 eV, or 292% of r²SCAN+rVV10's value."}, {"quantity": "reaction energy with the by-product in the gas, from the reactants apart", "eV": {"r²SCAN+rVV10": 0.32, "HSE06-D3(BJ)": 0.2, "optB88-vdW": 0.1, "rev-vdW-DF2": 0.3}, "agreement": "The slab's 4 methods with dispersion agree on the sign, and span 0.22 eV, or 69% of r²SCAN+rVV10's value."}, {"quantity": "desorption energy of the by-product, which includes the surface's relaxation afterwards, with no barrier searched for", "eV": {"r²SCAN+rVV10": 0.45, "HSE06-D3(BJ)": 0.57, "optB88-vdW": 0.58, "rev-vdW-DF2": 0.4}, "agreement": "The slab's 4 methods with dispersion agree on the sign, and span 0.18 eV, or 40% of r²SCAN+rVV10's value."}], "notes": ["Where two minima follow each other on the path, the saddle between them wasn't located. They can differ in conformation or in bonding.", "HSE06-D3(BJ)'s values are less sure, since the program warned of the path's start (gap may close)."], "states": [{"state": "the path's start", "is": "a minimum", "energy_eV": -0.93, "lengths_Å": {"Mo121–Cl115": 4.24, "Mo121–C142": 2.29, "Mo121–C143": 2.27, "Mo121–C144": 2.28, "Mo121–C145": 2.28, "Mo121–C146": 2.28, "Mo121–C147": 2.28}, "bonded_neighbours_Å": {"Cl115": "Hf106 2.57, Hf94 2.71", "Mo121": "12 C at 2.27 to 2.29", "C142": "C143 1.42, C147 1.42, C141 1.50, Mo121 2.29", "C143": "H153 1.08, C144 1.42, C142 1.42, Mo121 2.27", "C144": "H154 1.08, C143 1.42, C145 1.42, Mo121 2.28", "C145": "H155 1.08, C144 1.42, C146 1.42, Mo121 2.28", "C146": "H156 1.08, C147 1.42, C145 1.42, Mo121 2.28", "C147": "H157 1.08, C146 1.42, C142 1.42, Mo121 2.28"}, "bader_charges_e": {"Cl115": -0.68, "Mo121": 1.13, "C142": -0.1, "C143": -0.13, "C144": -0.12, "C145": -0.12, "C146": -0.12, "C147": -0.13, "sum over the atoms from the gas": 0.35}, "moments_muB": {"cell": 0.0, "Mo121": 0.34}, "gap_eV": {"r²SCAN+rVV10": 0.03, "HSE06-D3(BJ)": 0.06}, "dipole_e_Å": 0.9}, {"state": "the saddle", "is": "a saddle", "energy_eV": 0.72, "lengths_Å": {"Mo121–Cl115": 2.52, "Mo121–C142": 3.24, "Mo121–C143": 3.93, "Mo121–C144": 4.01, "Mo121–C145": 3.42, "Mo121–C146": 2.61, "Mo121–C147": 2.5}, "angles_deg": {"C142–Mo121–Cl115": 83, "C143–Mo121–Cl115": 66, "C144–Mo121–Cl115": 59, "C145–Mo121–Cl115": 68, "C146–Mo121–Cl115": 90, "C147–Mo121–Cl115": 100}, "imaginary_wavenumber_per_cm": 30, "bonded_neighbours_Å": {"Cl115": "Mo121 2.52, Hf106 2.58", "Mo121": "8 C at 2.18 to 2.61, Cl115 2.52", "C142": "C143 1.39, C147 1.41, C141 1.51", "C143": "H153 1.08, C142 1.39, C144 1.40", "C144": "H154 1.08, C145 1.38, C143 1.40", "C145": "H155 1.08, C144 1.38, C146 1.40", "C146": "H156 1.08, C145 1.40, C147 1.41, Mo121 2.61", "C147": "H157 1.08, C142 1.41, C146 1.41, Mo121 2.50"}, "bader_charges_e": {"Cl115": -0.7, "Mo121": 1.3, "C142": -0.02, "C143": -0.02, "C144": 0.0, "C145": 0.0, "C146": -0.1, "C147": -0.16}, "moments_muB": {"cell": 0.0, "Mo121": -0.9, "Hf94": 0.25, "Hf106": 0.23, "Hf90": 0.13}, "gap_eV": {"r²SCAN+rVV10": 0.9, "HSE06-D3(BJ)": 1.45}, "dipole_e_Å": 0.91, "other_bonds_since_the_reactants": "Hf94–Cl115 parted"}, {"state": "intermediate 1", "is": "a minimum", "energy_eV": 0.38, "lengths_Å": {"Mo121–Cl115": 2.48, "Mo121–C142": 5.23, "Mo121–C143": 6.51, "Mo121–C144": 6.93, "Mo121–C145": 6.2, "Mo121–C146": 4.81, "Mo121–C147": 4.21}, "other_bonds_since_the_reactants": "Cl119–Mo121 formed, and Hf94–Cl115 parted"}, {"state": "the path's end", "is": "a minimum", "energy_eV": 0.42, "lengths_Å": {"Mo121–Cl115": 2.48, "Mo121–C142": 4.57, "Mo121–C143": 4.64, "Mo121–C144": 5.06, "Mo121–C145": 5.41, "Mo121–C146": 5.37, "Mo121–C147": 4.96}, "bonded_neighbours_Å": {"Cl115": "Mo121 2.48, Hf106 2.55", "Mo121": "C129 2.17, C128 2.17, C126 2.18, C125 2.18, C127 2.22, C124 2.23, Cl115 2.48, Cl119 2.49", "C142": "C147 1.39, C143 1.40, C141 1.51", "C143": "H153 1.08, C144 1.39, C142 1.40", "C144": "H154 1.09, C143 1.39, C145 1.39", "C145": "H155 1.08, C146 1.39, C144 1.39", "C146": "H156 1.08, C145 1.39, C147 1.39", "C147": "H157 1.09, C146 1.39, C142 1.39"}, "bader_charges_e": {"Cl115": -0.69, "Mo121": 1.31, "C142": -0.01, "C143": -0.03, "C144": -0.02, "C145": -0.02, "C146": -0.03, "C147": -0.03}, "moments_muB": {"cell": -2.0, "Mo121": -0.94, "Hf94": -0.27, "Hf106": -0.23, "Hf90": -0.14}, "gap_eV": {"r²SCAN+rVV10": 0.75, "HSE06-D3(BJ)": 1.44}, "dipole_e_Å": 0.41, "other_bonds_since_the_reactants": "Cl119–Mo121 formed, and Hf94–Cl115 parted"}, {"state": "the leaving gas", "is": "a molecule of C₈H₁₀", "bonded_neighbours_Å": {"C142": "C143 1.39, C147 1.39, C141 1.50", "C143": "H153 1.09, C144 1.39, C142 1.39", "C144": "H154 1.08, C143 1.39, C145 1.39", "C145": "H155 1.08, C144 1.39, C146 1.39", "C146": "H156 1.08, C147 1.39, C145 1.39", "C147": "H157 1.09, C146 1.39, C142 1.39"}, "bader_charges_e": {"C142": -0.01, "C143": -0.03, "C144": -0.01, "C145": -0.01, "C146": -0.01, "C147": -0.03}, "homo_lumo_gap_eV": {"r²SCAN+rVV10": 5.24, "HSE06-D3(BJ)": 5.97}}, {"state": "the products together on the surface", "bonded_neighbours_Å": {"Cl115": "Mo121 2.47, Hf106 2.59, Hf94 2.71", "Mo121": "C126 2.20, C129 2.22, C128 2.26, C125 2.27, C127 2.28, C124 2.28, Cl115 2.47, Cl113 2.48, Cl119 2.58", "C142": "C147 1.39, C143 1.40, C141 1.50", "C143": "H153 1.09, C144 1.39, C142 1.40", "C144": "H154 1.08, C143 1.39, C145 1.39", "C145": "H155 1.08, C146 1.39, C144 1.39", "C146": "H156 1.08, C145 1.39, C147 1.39", "C147": "H157 1.09, C146 1.39, C142 1.39"}, "bader_charges_e": {"Cl115": -0.69, "Mo121": 1.01, "C142": -0.01, "C143": -0.03, "C144": -0.02, "C145": -0.03, "C146": -0.02, "C147": -0.03}, "gap_eV": {"r²SCAN+rVV10": 0.95, "HSE06-D3(BJ)": 1.61}, "dipole_e_Å": 0.64}, {"state": "the product without its by-product", "bonded_neighbours_Å": {"Cl115": "Mo121 2.46, Hf106 2.59, Hf94 2.70", "Mo121": "C126 2.20, C129 2.21, C128 2.25, C125 2.26, C124 2.29, C127 2.29, Cl115 2.46, Cl113 2.49, Cl119 2.58"}, "bader_charges_e": {"Cl115": -0.69, "Mo121": 1.02}, "gap_eV": {"r²SCAN+rVV10": 0.97, "HSE06-D3(BJ)": 1.63}, "dipole_e_Å": 0.57}], "vibrations_at_its_top": {"method": "r²SCAN+rVV10, harmonic, with imaginary wavenumbers written as negative", "moving_atoms": "C16H20ClMo", "zero_point_energy_less_the_reactants_eV": 0.04, "wavenumbers_per_cm": [3216, 3214, 3198, 3189, 3182, 3179, 3175, 3166, 3164, 3162, 3102, 3101, 3095, 3095, 3078, 3036, 3021, 3020, 3015, 2999, 1602, 1595, 1518, 1504, 1499, 1498, 1488, 1486, 1477, 1476, 1470, 1456, 1454, 1428, 1418, 1401, 1392, 1373, 1361, 1335, 1330, 1322, 1278, 1261, 1213, 1208, 1195, 1182, 1157, 1140, 1111, 1090, 1087, 1068, 1059, 1045, 1020, 1017, 1014, 1007, 995, 980, 970, 953, 903, 893, 863, 836, 820, 808, 803, 791, 789, 774, 761, 742, 707, 643, 623, 621, 565, 558, 496, 479, 453, 428, 413, 394, 390, 382, 324, 299, 276, 259, 246, 218, 209, 174, 163, 150, 138, 130, 95, 86, 81, 77, 75, 64, 53, 42, 37, 33, 19, -31]}, "positions_Å": {"the saddle": "Hf106 -0.81 10.78 15.31; Cl115 -1.80 10.84 17.69; Mo121 -2.30 9.54 19.79; C122 -4.18 5.31 20.67; C123 -3.02 6.18 20.16; C124 -3.34 7.64 20.32; C125 -4.10 8.33 19.32; C126 -4.48 9.68 19.48; C127 -4.10 10.39 20.66; C128 -3.41 9.68 21.69; C129 -3.04 8.33 21.53; H130 -3.94 4.25 20.55; H131 -4.38 5.50 21.73; H132 -5.09 5.52 20.11; H133 -2.84 5.96 19.11; H134 -2.10 5.95 20.71; H135 -4.28 7.81 18.39; H136 -4.96 10.22 18.67; H137 -4.34 11.44 20.78; H138 -3.09 10.21 22.58; H139 -2.44 7.83 22.28; C140 3.07 8.32 20.10; C141 1.54 8.32 20.05; C142 0.92 9.68 20.18; C143 1.42 10.78 19.49; C144 0.83 12.04 19.59; C145 -0.28 12.23 20.40; C146 -0.77 11.16 21.15; C147 -0.17 9.89 21.05; H148 3.45 7.30 20.03; H149 3.50 8.88 19.26; H150 3.43 8.77 21.02; H151 1.14 7.68 20.84; H152 1.21 7.88 19.10; H153 2.30 10.67 18.86; H154 1.24 12.88 19.04; H155 -0.74 13.21 20.47; H156 -1.49 11.37 21.93; H157 -0.40 9.12 21.78", "the product without its by-product": "Hf94 -3.49 9.39 14.52; Hf106 -0.70 10.75 15.32; Cl115 -2.78 10.58 16.84; Mo121 -0.80 9.84 18.10; C122 -3.30 12.46 21.17; C123 -3.07 11.84 19.79; C124 -1.78 11.06 19.76; C125 -0.58 11.70 19.36; C126 0.63 10.96 19.33; C127 0.67 9.62 19.84; C128 -0.52 8.96 20.15; C129 -1.78 9.67 20.07; H130 -4.23 13.02 21.18; H131 -3.36 11.68 21.94; H132 -2.49 13.13 21.43; H133 -3.02 12.63 19.03; H134 -3.91 11.19 19.52; H135 -0.60 12.74 19.05; H136 1.54 11.43 18.99; H137 1.60 9.07 19.81; H138 -0.51 7.91 20.42; H139 -2.70 9.17 20.33"}, "notes_on_the_results": {"doubts": ["The total spin changes between the saddle and intermediate 1. The crossing between the spin states wasn't calculated, and may lie higher or slow the step.", "At the saddle none of the step's own bonds is clearly forming or breaking: each is either well beyond a bond's length or little changed by the unstable mode, in which H138 moves most. So it's either a very loose saddle or that of another motion on the way, such as a group's turning. Values that rest on it are this path's, and a better path may lie lower."]}}], "rates": {"about": "Rates are by transition-state theory, from each named method's energies on r²SCAN+rVV10's structures, with a value for each temperature. The spread is the range of the methods' logarithms. rev-vdW-DF2 and optB88-vdW are close kin, so their agreement shows little. Gases are ideal, with their translation, rigid rotation, symmetry number and spin. Calculated vibrations are r²SCAN+rVV10's harmonic ones, of the whole molecule and of the surface's light atoms that it engages. A small imaginary one counts as real, and any under 50 cm⁻¹ is raised to that. Every site is taken to cover 0.2 nm², to match the calculated one, to ignore its neighbours and to trap each molecule that strikes it while it's empty. Desorption follows from that by detailed balance. “At once” marks a constant over kT/h, about 10¹³ s⁻¹, where this theory fails and no spread is given. A reaction's rate is how fast an unreacted site is converted for good, if that were its only reaction. A product can fall back until its by-product leaves, or until a further step uses it up, which is assumed to take a second. Only the time that a site spends unreacted is counted, so a rate can exceed that step's. The rate includes the wait for a molecule, so it can't exceed the collisions, and methods that all reach that limit may still differ on the barrier. Tunnelling, other conformers and a weakly bound molecule's free gliding are left out, so the spread isn't the whole error. These are single steps on an ideal face, and not rates of growth.", "celsius": [150, 250, 350, 450], "gas_pressure_Pa": 10, "log10_collisions_with_a_site_per_second": [4.2, 4.1, 4.1, 4.0], "the_whole_molecule": {"vibrations": "calculated", "entropy_of_adsorption_J_per_mol_K_at_250_C_and_1_bar": -194, "desorption": {"log10_prefactor_per_second_at_250_C": 18.0, "arrhenius_activation_energy_eV_at_250_C": {"r²SCAN+rVV10": 0.82, "rev-vdW-DF2": 0.78, "optB88-vdW": 1.1, "HSE06-D3(BJ)": 0.82}, "log10_rate_constant_per_second": {"r²SCAN+rVV10": [8.3, 10.2, 11.4, 12.3], "rev-vdW-DF2": [8.7, 10.5, 11.7, 12.6], "optB88-vdW": [4.9, 7.4, 9.1, 10.3], "HSE06-D3(BJ)": [8.2, 10.1, 11.4, 12.3], "spread": [3.8, 3.1, 2.6, 2.3]}}, "log10_share_of_sites_taken_if_it_did_not_react": {"r²SCAN+rVV10": [-4.1, -6.0, -7.3, -8.2], "rev-vdW-DF2": [-4.6, -6.4, -7.6, -8.5], "optB88-vdW": [-0.8, -3.3, -5.0, -6.3], "HSE06-D3(BJ)": [-4.1, -6.0, -7.3, -8.2], "spread": [3.8, 3.1, 2.6, 2.2]}}, "reactions": [{"equation": "Mo(PhEt)₂ → Mo(PhEt)* + PhEt", "vibrations": "calculated", "over_its_transition_state_from_the_bound_molecule": {"log10_prefactor_per_second_at_250_C": 13.5, "arrhenius_activation_energy_eV_at_250_C": {"r²SCAN+rVV10": 1.69, "rev-vdW-DF2": 1.79, "optB88-vdW": 1.59, "HSE06-D3(BJ)": 1.55}, "log10_rate_constant_per_second": {"r²SCAN+rVV10": [-6.7, -2.8, -0.2, 1.7], "rev-vdW-DF2": [-7.9, -3.8, -1.0, 1.0], "optB88-vdW": [-5.5, -1.9, 0.6, 2.4], "HSE06-D3(BJ)": [-5.0, -1.5, 0.9, 2.7], "spread": [2.9, 2.3, 1.9, 1.7]}}, "log10_reverse_rate_constant_per_second": {"r²SCAN+rVV10": [2.5, 4.4, 5.7, 6.6], "rev-vdW-DF2": [1.1, 3.3, 4.7, 5.8], "optB88-vdW": [2.8, 4.6, 5.9, 6.8], "HSE06-D3(BJ)": [1.4, 3.5, 4.9, 6.0], "spread": [1.7, 1.3, 1.2, 1.0]}, "desorption_of_its_by_product": {"log10_rate_constant_per_second": {"r²SCAN+rVV10": [12.7, "at once", "at once", "at once"], "rev-vdW-DF2": ["at once", "at once", "at once", "at once"], "optB88-vdW": [11.0, 12.1, 12.9, "at once"], "HSE06-D3(BJ)": [11.2, 12.3, 13.0, "at once"]}}, "log10_chance_that_a_colliding_molecule_reacts_before_it_leaves": {"r²SCAN+rVV10": [-15.0, -13.0, -11.6, -10.6], "rev-vdW-DF2": [-16.6, -14.3, -12.7, -11.6], "optB88-vdW": [-10.4, -9.3, -8.5, -7.9], "HSE06-D3(BJ)": [-13.2, -11.6, -10.4, -9.6], "spread": [6.2, 5.0, 4.2, 3.7]}, "log10_rate_per_site_per_second": {"r²SCAN+rVV10": [-10.8, -8.9, -7.5, -6.6], "rev-vdW-DF2": [-12.5, -10.2, -8.7, -7.5], "optB88-vdW": [-6.3, -5.2, -4.5, -3.9], "HSE06-D3(BJ)": [-9.1, -7.5, -6.4, -5.5], "spread": [6.2, 5.0, 4.2, 3.6]}}]}, "notes_on_the_results": {"doubts": ["In r²SCAN+rVV10 both the bound molecule and the face have gained spin, so an electron has probably moved between them, and the binding includes that."]}, "run_times": ["placing of the adsorbate's starts, by geometry alone: 10 s on 4 vCPUs (AMD EPYC).", "relaxations with a learned potential, and not DFT, 2 runs (157 atoms): 2 to 52 s each on one shared H100.", "anneals by molecular dynamics, and relaxations with a learned potential, and not DFT, 2 runs (139 to 157 atoms): 37 to 60 s each on one shared H100.", "search for poses with the learned potential PET-MAD-S 1.6.0 and D3 (157 atoms): 1,951 s on 16 vCPUs (AMD EPYC).", "r²SCAN+rVV10 relaxation, with the learned potential PET-MAD choosing the steps, 14 runs (120 to 157 atoms): 61 to 2,020 s each on 16 vCPUs (AMD EPYC, Intel Xeon).", "r²SCAN+rVV10 single point, with a search for lower electronic states, 18 runs (120 to 157 atoms): 146 to 1,642 s each on 16 vCPUs (AMD EPYC, Intel Xeon).", "r²SCAN+rVV10 relaxation of a molecule in the DFT code, with the learned potential PET-MAD choosing the steps, 2 runs (37 atoms): 103 to 442 s each on 16 vCPUs (AMD EPYC).", "r²SCAN+rVV10 single point of a molecule in the DFT code, with a search for lower electronic states (37 atoms): 60 s on 16 vCPUs (AMD EPYC).", "search for the step's paths with the learned potential PET-MAD and D3(BJ) (157 atoms): 13,652 s on 16 vCPUs (AMD EPYC).", "first guesses at the step's saddles with the learned potential PET-MAD and D3(BJ) (157 atoms): 726 s on 16 vCPUs (AMD EPYC).", "searches for saddles and their ends with a learned potential, and not DFT, 3 runs (157 atoms): 36 to 997 s each on one shared H100.", "turning groups about their bonds, with no energies: 3 s on 4 vCPUs (AMD EPYC).", "checks of the proposed structures with the learned potential PET-MAD and D3(BJ) (157 atoms): 1,067 s on 8 vCPUs (AMD EPYC).", "r²SCAN+rVV10 search for saddles and their ends in the DFT code, with the learned potential PET-MAD choosing the steps, 2 runs (157 atoms): 9,537 to 39,823 s each on 32 vCPUs (AMD EPYC, Intel Xeon).", "r²SCAN+rVV10 relaxation of a molecule in the DFT code, with the learned potential PET-MAD choosing the steps (18 atoms): 24 s on 8 vCPUs (AMD EPYC).", "r²SCAN+rVV10 single point of a molecule in the DFT code, with a search for lower electronic states (18 atoms): 52 s on 8 vCPUs (AMD EPYC).", "rev-vdW-DF2 single point of a molecule in the DFT code, with a search for lower electronic states (37 atoms): 53 s on 16 vCPUs (AMD EPYC).", "optB88-vdW single point of a molecule in the DFT code, with a search for lower electronic states (37 atoms): 33 s on 16 vCPUs (AMD EPYC).", "HSE06-D3(BJ) single point of a molecule in the DFT code, with a search for lower electronic states (37 atoms): 13 s on one H200.", "rev-vdW-DF2 single point of a molecule in the DFT code, with a search for lower electronic states (18 atoms): 38 s on 8 vCPUs (AMD EPYC).", "optB88-vdW single point of a molecule in the DFT code, with a search for lower electronic states (18 atoms): 35 s on 8 vCPUs (AMD EPYC).", "HSE06-D3(BJ) single point of a molecule in the DFT code, with a search for lower electronic states (18 atoms): 50 s on 8 vCPUs (AMD EPYC).", "rev-vdW-DF2 single point, with a search for lower electronic states, 4 runs (120 to 157 atoms): 98 to 307 s each on 16 vCPUs (AMD EPYC, Intel Xeon).", "optB88-vdW single point, with a search for lower electronic states, 4 runs (120 to 157 atoms): 108 to 215 s each on 16 vCPUs (AMD EPYC).", "HSE06-D3(BJ) single point, with a search for lower electronic states, 4 runs (120 to 157 atoms): 578 to 3,492 s each on 16 vCPUs (AMD EPYC, Intel Xeon).", "rev-vdW-DF2 single points on 4 structures in the DFT code, with a search for lower electronic states (157 atoms): 989 s on 16 vCPUs (Intel Xeon).", "optB88-vdW single points on 4 structures in the DFT code, with a search for lower electronic states (157 atoms): 1,802 s on 16 vCPUs (Intel Xeon).", "HSE06-D3(BJ) single points on 4 structures in the DFT code, with a search for lower electronic states (157 atoms): 9,204 s on 16 vCPUs (Intel Xeon).", "r²SCAN+rVV10 force constants by finite differences in the DFT code, 20 runs (37 to 157 atoms): 241 to 5,586 s each on 16 vCPUs (AMD EPYC, Intel Xeon).", "r²SCAN+rVV10 force constants by finite differences in the DFT code (18 atoms): 473 s on 8 vCPUs (AMD EPYC)."]}